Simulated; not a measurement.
{"formula": "IrZn4", "space_group": "I4/m", "property": "optical response and colour of a metal", "method": {"name": "r²SCAN", "program": "dft", "known_error": "In our tests on 21 metals, its reflectance near 633 nm missed the measured one by 4 percentage points in the median, but by 19 to 28 in copper, TiN and AuAl₂, and in an earlier test by 38 in VN."}, "notes": ["The spectrum is that of independent particles, without local fields or spin–orbit coupling. The free electrons' damping isn't calculated, but taken as 0.1 eV. The transitions between bands are smeared by 0.1 eV, and their lifetimes, which would smooth peaks and dips, are left out.", "A reflectance is a flat surface's at normal incidence, and the colour is that of its mirror reflection in daylight. They and ε are means over polarisations. The film is free-standing and has that mean ε, and the sunlight is AM1.5G. The sphere is far smaller than the wavelength, and a value for a range is a mean over photon energy.", "The lowest plasmon is taken as the first energy at which ε₁ rises through zero with an ε₂ under 2, or under 5 if that zero is sharp. The strongest peak of energy loss can lie far higher. Over 8 eV ε₁ often grazes zero, so the plasmon can be many eV wide, and another zero could have counted. Its energy hasn't been tested against measurement."], "caution": "The crystal's structure or ground state is in some doubt; see the notes after the results.", "structure": {"cell": {"a": 6.052, "c": 3.755}, "sites": [["Ir", "2a", 0, 0, 0], ["Zn", "8h", 0.2057, 0.3952, 0]], "relaxed_in": "r²SCAN", "starting_structure": "a calculated one from the Alexandria database"}, "values": {"unscreened_plasma_energy_of_free_electrons_eV": 5.16, "least_unscreened_plasma_energy_over_polarisations_eV": 4.89, "polarisation_of_plasmon_and_onset": "along c", "lowest_plasmon_eV": 15.69, "interband_onset_eV": null, "reflectance_percent": {"450 nm": 53, "550 nm": 53, "633 nm": 55, "650 nm": 55}, "permittivity_at_633_nm": {"ε1": 1.4, "ε2": 22}, "interband_ε2": {"0.5 eV": 28, "0.75 eV": 27, "1 eV": 28, "1.25 eV": 24, "1.5 eV": 24, "2 eV": 22, "3 eV": 15, "5 eV": 8.9}, "colour_CIELAB": {"L*": 78, "a*": 0, "b*": 1, "C*": 1}, "sunlight_absorbed_by_an_opaque_piece_percent": 43, "daylight_through_a_10_nm_film_percent": 21, "width_of_hyperbolic_range_eV": 0.0, "absorption_of_a_small_sphere_in_water_um2_per_um3": {"400 to 700 nm": 13, "700 to 1350 nm": 5.3}, "mean_interband_ε2_from_800_to_2500_nm": 26}, "ground_state": {"method": "r²SCAN", "program": "dft", "energy_above_hull_meV_per_atom": 38, "magnetic_order": "none"}, "notes_on_the_results": {"notes": ["The free electrons' plasma energy is 5.16 eV (4.9 across c and 5.7 along c). The plasmon is given for light polarised along c, where the crystal conducts best. That polarisation's ε₁ first rises through zero at 1.33 eV, but with an ε₂ of 18 that is too damped to count as a plasmon. The lowest zero that is sharp, or has little loss, is the plasmon at 15.69 eV.", "Up to 8 eV, the mean ε₂ of the transitions between bands has a local peak of 28 at 0.9 eV. For light polarised along c, the ε₂ of the transitions between bands is already over 1 at 0.3 eV, the lowest energy that is looked at, so no onset is given. A clear window, in which it stays under 1 just above the plasmon, is looked for only where the plasmon lies under 5 eV.", "At 633 nm, by axis, ε is −0.95 + 23i across c and 6.1 + 21i along c. Depending on the polarisation, it reflects 57% across c and 51% along c, a contrast of 6 points.", "The absorption of a small sphere of it in water has no strong, clear peak between 0.5 and 5 eV, but rises to 60 μm² per μm³ by 5 eV. The sphere's plasmon needs ε₁ near −3.5 and a small ε₂.", "From 1.81 eV to 2.40 eV, ε₁ is negative for one polarisation and positive for another, and that is the widest of several such stretches. But to count as hyperbolic it has to be larger in size than ε₂ in both, and no such range is 0.05 eV wide. Within that stretch it comes nearest at 1.96 eV, where ε is −0.95 + 23i across c and 6.1 + 21i along c.", "The remaining notes are on the crystal's structure and ground state.", "Another structure of this formula, one built by analogy with a form of LiZn₄, in space group C2/c, lies 38 meV per atom below the crystal."]}, "run_times": {"this_property": ["r²SCAN single point with independent-particle optics (5 atoms, 864 k-points, 432-point k-mesh for the optics, 62 bands, k·p interpolation between the k-points): 37 s on 4 vCPUs (Intel Xeon)."]}}